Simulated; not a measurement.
{"formula": "Sr4NiRh2C5", "space_group": "C2/m", "property": "Bader charges", "method": {"name": "r²SCAN, with Bader's analysis of the density", "program": "our DFT code", "known_error": "In our tests on over 100 crystals, our DFT code's and VASP's mean charges of an element differed by 0.01 e in the median, and by about 0.3 e at most, in perchlorates, where our DFT code's match a calculation with all the electrons."}, "notes": ["Sites are numbered by element in the order of the structure's list, and are given only where an element's atoms differ by 0.05 e or more.", "A Bader charge is not an oxidation state: in a salt it's usually smaller, and in an alloy it also counts how the atoms share the space.", "Our own script averages the atoms' charges, and gives any maximum of the density on a bond between two like atoms of a non-metal or metalloid to those atoms.", "Electrons between the atoms, as in an electride, count as an atom's unless the density has a maximum there."], "values": {"mean_charges_e": {"Sr": 1.43, "Ni": 0.01, "Rh": -0.57, "C": -0.92}, "charges_of_unlike_sites_e": {"C1": -1.07, "C2": -0.82, "C3": -0.93}, "mean_basin_volumes_Å3": {"Sr": 19.2, "Ni": 18.6, "Rh": 25.7, "C": 15.3}}, "structure": {"cell": {"a": 11.652, "b": 3.871, "c": 10.601, "beta": 111.11}, "sites": [["Sr", "4i", 0.0972, 0, 0.3984], ["Sr", "4i", 0.2553, 0, 0.8392], ["Ni", "2a", 0, 0, 0], ["Rh", "4i", 0.4599, 0, 0.1615], ["C", "2b", 0, 0.5, 0], ["C", "4i", 0.3321, 0, 0.3907], ["C", "4i", 0.3964, 0, 0.3145]], "relaxed_in": "r²SCAN", "starting_structure": "a calculated one from the Open Quantum Materials Database"}, "ground_state": {"method": "r²SCAN", "program": "our DFT code", "energy_above_hull_meV_per_atom": 17, "magnetic_order": "none"}, "run_times": {"this_property": ["Our DFT code, r²SCAN single point with Bader charges (12 atoms, 432 k-points): 18 s on 16 vCPUs (AMD EPYC)."]}}